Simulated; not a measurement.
{"formula": "Tl2Cu2SnS4", "space_group": "Ibam", "property": "the band gap in LAK, TASK, mTASK or HLE17, semilocal stand-ins for a hybrid", "method": {"name": "a meta-GGA made for gaps, starting from the crystal as relaxed in r²SCAN", "program": "VASP 6.6.1", "settings": {"functional": "TASK"}, "run_in": "TASK", "in_general": "Each meta-GGA is self-consistent on the ground state's structure and magnetic order, without spin–orbit coupling. In our tests against measured gaps, mean errors for s–p semiconductors and wide-gap insulators were: TASK +0.1 and −0.5 eV, mTASK +0.4 and +0.5, LAK −0.2 and −2.4, HLE17 −0.3 and −1.7, and r²SCAN −0.6 and −2.5. All were low for oxides with empty d shells, and TASK averaged −0.7 in oxides and fluorides. VASP gives the levels, and our own scripts find the band edges. Any check in GPAW calls Libxc through a wrapper of our own for LAK and HLE17, and makes some of its PAW files afresh.", "caveats": ["With Tl, Pb or Bi, TASK's gaps lay 0.9 eV over the measured ones on average in our 15 tests, partly for want of spin–orbit coupling."]}, "notes": ["With Tl, Pb or Bi, TASK's gaps lay 0.9 eV over the measured ones on average in our 15 tests, partly for want of spin–orbit coupling."], "structure": {"cell": {"a": 5.29, "b": 11.503, "c": 13.614}, "sites": [["Tl", "8j", 0.2364, 0.3789, 0], ["Cu", "8g", 0, 0.2748, 0.25], ["Sn", "4a", 0, 0, 0.25], ["S", "16k", 0.2328, 0.1308, 0.1448]], "relaxed_in": "r²SCAN", "starting_structure": "a measured one from the Crystallography Open Database"}, "values": {"band_gap_in_TASK_in_eV": 0.88, "excess_of_the_least_direct_gap_over_the_band_gap_in_TASK_in_eV": 0.31}, "notes_on_the_results": {"notes": ["Band gap in TASK, by VASP, on the structure that r²SCAN gave: 0.88 eV, indirect, from a point near k = (0.35, 0, 0) to Γ. The least direct gap is 1.19 eV, at Γ. Here k is in the reciprocal axes of the conventional cell.", "Band gap in r²SCAN itself, by our DFT code in the ground state: 0.43 eV, indirect, from a point near k = (0.35, 0, 0) to Γ."]}, "run_times": {"this_calculation": ["VASP, TASK ground state and band-edge search (18 atoms, 72 k-points): 27 min on 16 vCPUs (Intel Xeon)."]}}